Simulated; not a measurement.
{"formula": "Ti4Ta3", "space_group": "P2_1/m", "property": "electric field gradients and quadrupole couplings", "method": {"name": "r²SCAN", "program": "dft", "known_error": "In our tests on 74 crystals, none a known magnet or with a U, 83 quadrupole couplings lay typically 10% from the measured ones, but small ones can be far off, and in four salts with nearly degenerate d orbitals Fe's Mössbauer splittings were mostly 1.6 to 3 times too large."}, "notes": ["The gradients are for atoms at rest. Vzz is the tensor's principal value of largest size. A coupling is the size of eQVzz/h, for the isotope's tabulated quadrupole moment Q (Stone, IAEA, INDC(NDS)-0833, 2021). A site's number counts its element's sites in the structure's order.", "Spin–orbit coupling is left out, which can move the gradients at and beside Ta. In our tests it moved some heavy elements' by next to nothing, and Bi's in Bi₂Se₃ by over half.", "The gradients are those of the magnetic state, whose order, uneven filling of the orbitals or slight distortion can give a site a gradient or an asymmetry that the structure's symmetry forbids. Where it makes a site's atoms differ, the largest is given. An NQR line leaves out the hyperfine field of that order, which would split it.", "The remaining notes are on the crystal's structure and ground state.", "r²SCAN can give a metal moments that are too large, or that the real one lacks, and can choose the wrong order."], "caution": "Some of these results are doubtful; see the notes after them.", "structure": {"cell": {"a": 7.324, "b": 4.485, "c": 8.156, "beta": 112.67}, "sites": [["Ti", "2e", 0.0903, 0.25, 0.1005], ["Ti", "2e", 0.2432, 0.25, 0.8189], ["Ti", "2e", 0.6615, 0.25, 0.9593], ["Ti", "2e", 0.9456, 0.25, 0.3831], ["Ta", "2e", 0.3639, 0.25, 0.5317], ["Ta", "2e", 0.517, 0.25, 0.2488], ["Ta", "2e", 0.8054, 0.25, 0.6751]], "relaxed_in": "r²SCAN", "starting_structure": "a calculated one from the Open Quantum Materials Database"}, "values": {"sites": {"Ti1": {"Vzz_1e21_V_per_m2": -1.31, "asymmetry": 0.99, "isotope": "49Ti", "quadrupole_coupling_size_MHz": 7.81, "highest_NQR_line_MHz": 1.5}, "Ti2": {"Vzz_1e21_V_per_m2": -2.31, "asymmetry": 0.53, "Vzz_axis": "at 79° to its shortest bond (to Ti)", "isotope": "49Ti", "quadrupole_coupling_size_MHz": 13.8, "highest_NQR_line_MHz": 2.87}, "Ti3": {"Vzz_1e21_V_per_m2": -2.2, "asymmetry": 0.5, "Vzz_axis": "towards a neighbouring Ta", "isotope": "49Ti", "quadrupole_coupling_size_MHz": 13.1, "highest_NQR_line_MHz": 2.74}, "Ti4": {"Vzz_1e21_V_per_m2": -2.54, "asymmetry": 0.78, "Vzz_axis": "along a", "isotope": "49Ti", "quadrupole_coupling_size_MHz": 15.2, "highest_NQR_line_MHz": 3.04}, "Ta1": {"Vzz_1e21_V_per_m2": 3.46, "asymmetry": 0.51, "isotope": "181Ta", "quadrupole_coupling_size_MHz": 265, "highest_NQR_line_MHz": 55.3}, "Ta2": {"Vzz_1e21_V_per_m2": -8.56, "asymmetry": 0.74, "isotope": "181Ta", "quadrupole_coupling_size_MHz": 656, "highest_NQR_line_MHz": 132}, "Ta3": {"Vzz_1e21_V_per_m2": -6.78, "asymmetry": 0.91, "isotope": "181Ta", "quadrupole_coupling_size_MHz": 520, "highest_NQR_line_MHz": 102}}}, "ground_state": {"method": "r²SCAN", "program": "dft", "energy_above_hull_meV_per_atom": 79, "magnetic_order": "antiferromagnetic"}, "notes_on_the_results": {"notes": ["At Ta1, Ta2 and Ta3, a coarser mesh of k-points may change the gradient by up to a quarter, or by 0.04 × 10²¹ V/m² where it is small.", "Where the asymmetry is near 1, Vzz's sign and axis say little."]}, "run_times": {"this_property": ["r²SCAN single point with electric field gradients, 2 runs (28 atoms, spin-polarised): 86 s (100 k-points) and 4.5 min (210 k-points) on 16 vCPUs."]}}